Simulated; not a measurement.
{"formula": "YZrAu4Zn2", "space_group": "P4/mmm", "property": "Mössbauer parameters", "of": {"nucleus": "197Au"}, "method": {"name": "r²SCAN", "program": "dft", "known_error": "Those of linear gold(I) were 11 to 38% too small, and those of square-planar gold(III) up to 1.9 mm/s off, most of all where the measured one is near zero."}, "notes": ["Spin–orbit coupling is left out, which can move the gradients at and beside Au. In our tests it moved some heavy elements' by next to nothing, and Bi's in Bi₂Se₃ by over half.", "The line was fitted to shifts from −1.47 to +2.45 mm/s, so one outside that range may be further off."], "structure": {"cell": {"a": 4.73, "c": 6.652}, "sites": [["Y", "1a", 0, 0, 0], ["Zr", "1d", 0.5, 0.5, 0.5], ["Au", "4i", 0, 0.5, 0.2652], ["Zn", "1b", 0, 0, 0.5], ["Zn", "1c", 0.5, 0.5, 0]], "relaxed_in": "r²SCAN", "starting_structure": "a calculated one from the Open Quantum Materials Database"}, "values": {"sites": {"Au": {"isomer_shift_mm_per_s": null, "quadrupole_splitting_mm_per_s": -0.31, "Vzz_1e21_V_per_m2": -2.8, "asymmetry": 0.52, "Vzz_axis": "at right angles to c"}}}, "ground_state": {"method": "r²SCAN", "program": "dft", "energy_above_hull_meV_per_atom": 40, "magnetic_order": "none"}, "notes_on_the_results": {"notes": ["The parameters are for atoms at rest. Velocities are for the γ ray of 77.3 keV. The splitting has the sign of eQVzz, for the ground level's tabulated quadrupole moment Q of +547 mb (Stone, IAEA, INDC(NDS)-0833, 2021).", "At Au the isomer shift comes out as +5.02 mm/s.", "At Au, a coarser mesh of k-points changes the quadrupole splitting by 0.06 mm/s.", "By Löwdin's projections in the DFT code, Au's d orbitals hold 9.64 electrons, and dxy + dx²−y² − (dxz + dyz)/2 − dz² is +0.02, with z along the axis of Vzz. These counts move charge from anions to cations, so they compare only between sites with like neighbours, and to about 0.03 electron. A positive imbalance makes Vzz more positive, but uneven p orbitals, which aren't counted, often outweigh it.", "The isomer shift is against a source in Pt, from the density at the nucleus by a straight line that is fitted to the measured shifts of 12 sites. It misses those by nearly a fifth of their range, so the shift isn't given as a value."]}, "run_times": {"this_property": ["r²SCAN single point with electric field gradients (8 atoms, 2,592 k-points): 81 s on 4 vCPUs (Intel Xeon).", "r²SCAN single point with electric field gradients on a coarser k-mesh as a check (8 atoms, 1,280 k-points): 46 s on 4 vCPUs (Intel Xeon).", "r²SCAN single point (8 atoms, 576 k-points): 30 s on 4 vCPUs (AMD EPYC).", "Together these used 10 vCPU-minutes."]}}